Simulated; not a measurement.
{"formula": "La2Rh3Ir", "space_group": "R-3m", "property": "relaxed structure and formation energy", "method": {"name": "r²SCAN", "program": "dft", "known_error": "On alloys and other crystals with few anions or none in our tests, it missed measured formation enthalpies by 0.05 eV per atom and volumes by 1.5% on average. Its competing phases and elements may have used one too. Put on one zero, their energies agreed within 0.13 meV per atom in nine of ten, but about one magnetic run in fifty ended in another state."}, "notes": ["A learned potential took the relaxation's first steps, and DFT finished it. No distortion of lower symmetry was looked for, except any that an order of spins or orbitals brings, so the crystal may be unstable against one.", "The values with spin–orbit coupling rest on a further run, with no atom moved. All the others leave it out.", "The hull is built from a list of measured and predicted phases of these elements, in the same method. Most of those were relaxed by a learned potential and then loosely by DFT, which in a few left the potential's cell as it was.", "In our tests the cohesive energies of 22 transition metals missed by 0.4 eV per atom on average, and a compound carries its elements' errors in proportion.", "The states at the Fermi level are averaged over about 0.1 eV.", "The formation energy is relative to double hcp La, fcc Rh and fcc Ir.", "Our list of phases has no other structure of this formula, so none was compared."], "structure": {"cell": {"a": 5.419, "c": 13.277}, "sites": [["La", "6c", 0, 0, 0.3748], ["Rh", "9d", 0.5, 0, 0.5], ["Ir", "3a", 0, 0, 0]], "relaxed_in": "r²SCAN", "before_relaxation": {"source": "a calculated one from the Alexandria database", "space_group": "R-3m", "cell": {"a": 5.454, "c": 13.353}, "sites": [["La", "6c", 0, 0, 0.3747], ["Rh", "9d", 0.5, 0, 0.5], ["Ir", "3a", 0, 0, 0]]}}, "values": {"formation_energy_eV_per_atom": -0.747, "energy_above_hull_meV_per_atom": 0, "cohesive_energy_eV_per_atom": 5.96, "band_gap_eV": 0.0, "states_at_fermi_level_per_eV_per_atom": 0.39, "unenhanced_sommerfeld_coefficient_mJ_per_K2_per_mol_of_atoms": 0.93, "density_g_per_cm3": 11.49, "volume_Å3_per_atom": 18.76, "magnetic_order": "none", "formation_energy_with_spin_orbit_eV_per_atom": -0.744, "band_gap_with_spin_orbit_eV": 0.0, "states_at_fermi_level_with_spin_orbit_per_eV_per_atom": 0.42, "dimensions_of_bonding": 3, "is_polar": false, "nearest_neighbours_Å": {"Rh–Ir": 2.71, "Rh–Rh": 2.71, "La–Rh": 3.18}, "neighbours": {"La": "9 Rh at 3.18 Å, 3 Ir at 3.18 Å and 4 La at 3.32 Å", "Rh": "4 Rh at 2.71 Å, 2 Ir at 2.71 Å and 6 La at 3.18 Å [icosahedron]", "Ir": "6 Rh at 2.71 Å and 6 La at 3.18 Å [icosahedron]"}, "lowest_mixture_of_other_formulas": [{"formula": "LaRh2", "space_group": "Fd-3m", "share_of_atoms": 0.75, "formation_energy_eV_per_atom": -0.731, "structure_is_from": "the Materials Project"}, {"formula": "LaIr2", "space_group": "Fd-3m", "share_of_atoms": 0.25, "formation_energy_eV_per_atom": -0.781, "structure_is_from": "the Materials Project"}], "energy_above_that_mixture_meV_per_atom": -4}, "notes_on_the_results": {"notes": ["The relaxed crystal is itself among the listed phases, one from Alexandria.", "No lower state came from starting with parallel or opposed spins."]}, "run_times": {"relaxation_and_ground_state": ["The learned potential PET-MAD, first guess at the structure, which DFT may not use (6 atoms): 13 s on 4 vCPUs (AMD EPYC).", "r²SCAN single point, 9 runs: from 8 s (6 atoms, 7×7×7 k-mesh, light settings) to 23 s (12 atoms, 200 k-points, spin-polarised, light settings) on 4 vCPUs (AMD EPYC), summing to 1.8 min.", "r²SCAN single point, 2 runs (12 atoms, spin-polarised, light settings): 16 s (200 k-points) and 18 s (216 k-points) on 16 vCPUs (AMD EPYC).", "r²SCAN relaxation (6 atoms, 7×7×7 k-mesh, 5 steps): 15 s on 4 vCPUs (AMD EPYC).", "r²SCAN single point with band energies (6 atoms, 432 k-points, bands at 189 k-points): 18 s on 4 vCPUs (AMD EPYC).", "r²SCAN single point with density of states (6 atoms, 196 k-points, 1,568-point k-mesh for the density of states): 12 s on 4 vCPUs (AMD EPYC).", "r²SCAN+SOC single point with density of states (6 atoms, 196 k-points, 1,568-point k-mesh for the density of states): 15 s on 16 vCPUs (AMD EPYC).", "Together these used 24 vCPU-minutes."]}}